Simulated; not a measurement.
{"series": "Splitting the dimer of CaZ2, in the gas", "what_changes": "the ligand Z", "about": "These values are gathered from the members' own records, and the series may have further members that aren't given here. A pair of members is compared in the methods that have both. The methods disagree on it if two put it in opposite orders, each by more than any stated margin, and it's otherwise too close to tell if one is within that margin. Signs are counted likewise. A percentage is null where the mean size is within the margin. Agreement between methods doesn't show that they're right.", "quantities": [{"quantity": "the reaction's enthalpy at 298 K, in kJ/mol", "methods_and_checks": ["Single points, in Gaussian bases, on PBE0-D3(BJ) structures, with shared vibrational and spin–orbit terms. CCSD(T) is in a triple-zeta basis, with MP2's correction to quadruple zeta. A member may never have been made. The check that follows covers only the members that are marked as within it. On 20 measured enthalpies of splitting dimers (halides of Li, Na, K, Al, Ga, In, Sn and Fe, and Al2Me6), ωB97M-V is off by a mean of 5 kJ/mol (3.1%), and passes the marks that were set beforehand."], "members": [{"member": "CaH2 (Z = H)", "note": "The dimer is bridged by 3 H.", "ωB97M-V": 214.2, "PBE0-D3(BJ)": 227.7, "r²SCAN-D4": 236.2, "ωB97M(2)": 218.2, "CCSD(T)": 223.5}, {"member": "CaMe2 (Z = Me)", "note": "The dimer is bridged by 3 Me.", "ωB97M-V": 207.4, "PBE0-D3(BJ)": 215.2, "r²SCAN-D4": 225.5, "ωB97M(2)": 212.7, "CCSD(T)": 224.9}, {"member": "CaEt2 (Z = Et)", "note": "The dimer is bridged by 3 Et.", "ωB97M-V": 242.4, "PBE0-D3(BJ)": 245.2, "r²SCAN-D4": 246.4, "ωB97M(2)": 250.4, "CCSD(T)": 260.0}, {"member": "CaF2 (Z = F)", "note": "The dimer is bridged by 3 F.", "ωB97M-V": 269.3, "PBE0-D3(BJ)": 260.2, "r²SCAN-D4": 272.7, "ωB97M(2)": 273.9, "CCSD(T)": 286.2}, {"member": "CaCl2 (Z = Cl)", "note": "The dimer is bridged by 3 Cl.", "ωB97M-V": 217.6, "PBE0-D3(BJ)": 217.6, "r²SCAN-D4": 220.9, "ωB97M(2)": 219.7, "CCSD(T)": 221.9}, {"member": "CaBr2 (Z = Br)", "note": "The dimer is bridged by 3 Br.", "ωB97M-V": 205.5, "PBE0-D3(BJ)": 207.2, "r²SCAN-D4": 207.6, "ωB97M(2)": 207.5, "CCSD(T)": 209.2}, {"member": "CaI2 (Z = I)", "note": "The dimer is bridged by 3 I.", "ωB97M-V": 193.3, "PBE0-D3(BJ)": 197.5, "r²SCAN-D4": 192.1, "ωB97M(2)": 194.8, "CCSD(T)": 197.1}, {"member": "Ca(NH2)2 (Z = NH2, amido)", "note": "The dimer is bridged by 3 NH2.", "ωB97M-V": 295.1, "PBE0-D3(BJ)": 293.0, "r²SCAN-D4": 292.6, "ωB97M(2)": 304.4, "CCSD(T)": 316.1}, {"member": "Ca(NMe2)2 (Z = NMe2, dimethylamido)", "note": "The dimer is bridged by 3 NMe2.", "ωB97M-V": 270.7, "PBE0-D3(BJ)": 265.6, "r²SCAN-D4": 260.9, "ωB97M(2)": 277.8, "CCSD(T)": 294.9}, {"member": "Ca(NEt2)2 (Z = NEt2, diethylamido)", "note": "The dimer is bridged by 3 NEt2.", "ωB97M-V": 233.9, "PBE0-D3(BJ)": 227.9, "r²SCAN-D4": 223.8, "ωB97M(2)": 235.1}, {"member": "Ca(OH)2 (Z = OH, hydroxo)", "note": "The dimer is bridged by 2 OH.", "ωB97M-V": 254.3, "PBE0-D3(BJ)": 252.4, "r²SCAN-D4": 252.7, "ωB97M(2)": 258.0, "CCSD(T)": 265.9}, {"member": "Ca(OMe)2 (Z = OMe, methoxo)", "note": "The dimer is bridged by 2 OMe.", "ωB97M-V": 232.6, "PBE0-D3(BJ)": 231.2, "r²SCAN-D4": 228.7, "ωB97M(2)": 236.2, "CCSD(T)": 244.8}, {"member": "Ca(OEt)2 (Z = OEt, ethoxo)", "note": "The dimer is bridged by 2 OEt.", "ωB97M-V": 241.2, "PBE0-D3(BJ)": 240.6, "r²SCAN-D4": 238.7, "ωB97M(2)": 243.3, "CCSD(T)": 252.2}, {"member": "Ca(OiPr)2 (Z = OiPr, isopropoxo)", "note": "The dimer is bridged by 3 OiPr.", "ωB97M-V": 250.8, "PBE0-D3(BJ)": 249.7, "r²SCAN-D4": 254.5, "ωB97M(2)": 251.0}, {"member": "Ca(OtBu)2 (Z = OtBu, tert-butoxo)", "note": "The dimer is bridged by 3 OtBu.", "ωB97M-V": 260.8, "PBE0-D3(BJ)": 259.2, "r²SCAN-D4": 263.0, "ωB97M(2)": 260.0}, {"member": "Ca(acac)2 (Z = acac, acetylacetonato)", "note": "The dimer is bridged by 3 acac.", "ωB97M-V": 171.7, "PBE0-D3(BJ)": 163.7, "r²SCAN-D4": 166.8, "ωB97M(2)": 177.2}, {"member": "Ca(Me-amd)2 (Z = Me-amd, N,N'-dimethylacetamidinato)", "note": "The dimer is bridged by 2 Me-amd.", "ωB97M-V": 180.2, "PBE0-D3(BJ)": 176.0, "r²SCAN-D4": 174.3, "ωB97M(2)": 181.8}], "agreement": {"margin": 4.0, "all methods": {"on_each_member's_sign": {"agree": 17, "disagree": 0}, "on_each_pair's_order": {"agree": 118, "disagree": 4, "too_close_to_tell": 14}}, "PBE0-D3(BJ) against ωB97M-V": {"on_each_member's_sign": {"agree": 17, "disagree": 0}, "on_each_pair's_order": {"agree": 126, "disagree": 0, "too_close_to_tell": 10}, "mean_difference": -0.653, "mean_absolute_difference_as_percent_of_the_mean_size": 1.8, "mean_absolute_difference_in_changes_between_members_as_percent_of_their_mean_size": 15.7}, "r²SCAN-D4 against ωB97M-V": {"on_each_member's_sign": {"agree": 17, "disagree": 0}, "on_each_pair's_order": {"agree": 122, "disagree": 3, "too_close_to_tell": 11}, "mean_difference": 0.965, "mean_absolute_difference_as_percent_of_the_mean_size": 2.6, "mean_absolute_difference_in_changes_between_members_as_percent_of_their_mean_size": 22.7}, "ωB97M(2) against ωB97M-V": {"on_each_member's_sign": {"agree": 17, "disagree": 0}, "on_each_pair's_order": {"agree": 128, "disagree": 0, "too_close_to_tell": 8}, "mean_difference": 3.59, "mean_absolute_difference_as_percent_of_the_mean_size": 1.6, "mean_absolute_difference_in_changes_between_members_as_percent_of_their_mean_size": 8.1}, "CCSD(T) against ωB97M-V": {"on_each_member's_sign": {"agree": 12, "disagree": 0}, "on_each_pair's_order": {"agree": 60, "disagree": 0, "too_close_to_tell": 6}, "mean_difference": 12.8, "mean_absolute_difference_as_percent_of_the_mean_size": 5.4, "mean_absolute_difference_in_changes_between_members_as_percent_of_their_mean_size": 22.0}}}]}